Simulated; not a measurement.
{"formula": "Li4CrRhO6", "space_group": "P1", "property": "electric field gradients and quadrupole couplings", "method": {"name": "r²SCAN+U (U = 1 eV on Cr)", "program": "dft", "known_error": "In our tests on 74 crystals, none a known magnet or with a U, 83 quadrupole couplings lay typically 10% from the measured ones, but small ones can be far off, and in four salts with nearly degenerate d orbitals Fe's Mössbauer splittings were mostly 1.6 to 3 times too large."}, "notes": ["The gradients are for atoms at rest. Vzz is the tensor's principal value of largest size. A coupling is the size of eQVzz/h, for the isotope's tabulated quadrupole moment Q (Stone, IAEA, INDC(NDS)-0833, 2021). A site's number counts its element's sites in the structure's order.", "The gradients are those of the magnetic state, whose order, uneven filling of the orbitals or slight distortion can give a site a gradient or an asymmetry that the structure's symmetry forbids. Where it makes a site's atoms differ, the largest is given. An NQR line leaves out the hyperfine field of that order, which would split it.", "The remaining notes are on the crystal's structure and ground state.", "r²SCAN+U can choose the wrong magnetic order, or give one to a crystal that really has none.", "With a U, an order of the d orbitals can distort a crystal far more than it really does."], "caution": "The crystal's structure or ground state is in some doubt; see the notes after the results.", "structure": {"cell": {"a": 5.006, "b": 5.019, "c": 5.036, "alpha": 70.51, "beta": 80.36, "gamma": 60.82}, "sites": [["Li", "1a", 0, 0, 0], ["Li", "1a", 0.0018, 0.4961, 0.5027], ["Li", "1a", 0.329, 0.3222, 0.0045], ["Li", "1a", 0.6789, 0.6643, 0.0011], ["Cr", "1a", 0.3313, 0.823, 0.503], ["Rh", "1a", 0.6724, 0.167, 0.5026], ["O", "1a", 0.0084, 0.2185, 0.2673], ["O", "1a", 0.0171, 0.7661, 0.7358], ["O", "1a", 0.3498, 0.0638, 0.7286], ["O", "1a", 0.3503, 0.5889, 0.2758], ["O", "1a", 0.6463, 0.4223, 0.7356], ["O", "1a", 0.6465, 0.919, 0.2763]], "relaxed_in": "r²SCAN+U (U = 1 eV on Cr)", "starting_structure": "a calculated one from the Open Quantum Materials Database"}, "values": {"sites": {"Li1": {"Vzz_1e21_V_per_m2": -0.103, "asymmetry": 0.3, "Vzz_axis": "towards a neighbouring O", "isotope": "7Li", "quadrupole_coupling_size_MHz": 0.1, "highest_NQR_line_MHz": 0.051}, "Li2": {"Vzz_1e21_V_per_m2": -0.071, "asymmetry": 0.61, "Vzz_axis": "towards a neighbouring O", "isotope": "7Li", "quadrupole_coupling_size_MHz": 0.068, "highest_NQR_line_MHz": 0.036}, "Li3": {"Vzz_1e21_V_per_m2": 0.087, "asymmetry": 0.23, "Vzz_axis": "towards a neighbouring O", "isotope": "7Li", "quadrupole_coupling_size_MHz": 0.084, "highest_NQR_line_MHz": 0.042}, "Li4": {"Vzz_1e21_V_per_m2": -0.066, "asymmetry": 0.7, "Vzz_axis": "at 64° to its shortest bond (to O)", "isotope": "7Li", "quadrupole_coupling_size_MHz": 0.064, "highest_NQR_line_MHz": 0.034}, "Cr": {"Vzz_1e21_V_per_m2": -6.63, "asymmetry": 0.09, "isotope": "53Cr", "quadrupole_coupling_size_MHz": 24.1, "highest_NQR_line_MHz": 12.0}, "Rh": {"Vzz_1e21_V_per_m2": -15.6, "asymmetry": 0.1}, "O1": {"Vzz_1e21_V_per_m2": 5.97, "asymmetry": 0.19, "isotope": "17O", "quadrupole_coupling_size_MHz": 3.69, "highest_NQR_line_MHz": 1.1}, "O2": {"Vzz_1e21_V_per_m2": 5.26, "asymmetry": 0.65, "isotope": "17O", "quadrupole_coupling_size_MHz": 3.26, "highest_NQR_line_MHz": 0.914}, "O3": {"Vzz_1e21_V_per_m2": -8.95, "asymmetry": 0.71, "isotope": "17O", "quadrupole_coupling_size_MHz": 5.54, "highest_NQR_line_MHz": 1.54}, "O4": {"Vzz_1e21_V_per_m2": 5.14, "asymmetry": 0.45, "isotope": "17O", "quadrupole_coupling_size_MHz": 3.18, "highest_NQR_line_MHz": 0.92}, "O5": {"Vzz_1e21_V_per_m2": 6.01, "asymmetry": 0.09, "isotope": "17O", "quadrupole_coupling_size_MHz": 3.72, "highest_NQR_line_MHz": 1.11}, "O6": {"Vzz_1e21_V_per_m2": -8.94, "asymmetry": 0.65, "isotope": "17O", "quadrupole_coupling_size_MHz": 5.53, "highest_NQR_line_MHz": 1.55}}}, "ground_state": {"method": "r²SCAN+U", "program": "dft", "energy_above_hull_meV_per_atom": 22, "magnetic_order": "antiferromagnetic"}, "notes_on_the_results": {"notes": ["The remaining notes are on the crystal's structure and ground state.", "The crystal's relaxation began in space group C2 with 12 atoms in the primitive cell, and didn't keep that symmetry.", "Against the structure on which the magnetic orders were first compared, the lowest one's relaxation strains the crystal by up to 1.1% and shifts atoms by up to 0.05 Å.", "The electrons with a U may settle in several states, and this is the lowest that a search found in this cell.", "The crystal has moments on Rh, which has no U, and in our tests on such compounds the gap in r²SCAN+U was typically a third of HSE06's.", "The ground state leaves out spin–orbit coupling, which is strong on Rh, and can change or remove the moments, and with them the order and any gap."]}, "run_times": {"this_property": ["r²SCAN+U single point with electric field gradients (24 atoms, 240 k-points, spin-polarised): 2.0 min on 16 vCPUs (Intel Xeon)."]}}